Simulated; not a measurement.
{"formula": "La2NiZn5", "space_group": "Cmcm", "property": "electric field gradients and quadrupole couplings", "method": {"name": "r²SCAN", "program": "our DFT code", "known_error": "In our tests on 74 crystals, 83 quadrupole couplings of various elements lay typically 10% from the measured ones, and within 25% four times in five, though small ones can be far off."}, "notes": ["The gradients are for atoms at rest. Vzz is the tensor's principal value of largest size. A coupling is the size of eQVzz/h, for the isotope's tabulated quadrupole moment Q (Stone, IAEA, INDC(NDS)-0833, 2021). A site's number counts its element's sites in the structure's order.", "The gradient at Ni is less sure than the known error says. In our repeats of gradients over 0.3 × 10²¹ V/m² that passed our other checks, our DFT code's and VASP's sizes differed by over a quarter at 17 of 48 sites of Ni and 12 of 44 of Ir, against 4% of all others."], "caution": "Some of these results are doubtful; see the notes after them.", "structure": {"cell": {"a": 4.347, "b": 16.143, "c": 9.005}, "sites": [["La", "4a", 0, 0, 0], ["La", "4c", 0, 0.1911, 0.25], ["Ni", "4c", 0, 0.5595, 0.25], ["Zn", "4c", 0, 0.4063, 0.25], ["Zn", "8f", 0, 0.1878, 0.6115], ["Zn", "8f", 0, 0.3497, 0.5167]], "relaxed_in": "r²SCAN", "starting_structure": "a calculated one from the Alexandria database"}, "values": {"sites": {"La1": {"Vzz_1e21_V_per_m2": 7.82, "asymmetry": 0.1, "Vzz_axis": "at 82° to its shortest bond (to Zn)", "isotope": "139La", "quadrupole_coupling_size_MHz": 39.0, "highest_NQR_line_MHz": 8.34}, "La2": {"Vzz_1e21_V_per_m2": -12.0, "asymmetry": 0.88, "Vzz_axis": "along a", "isotope": "139La", "quadrupole_coupling_size_MHz": 59.7, "highest_NQR_line_MHz": 11.7}, "Ni": {"Vzz_1e21_V_per_m2": 5.85, "asymmetry": 0.15, "isotope": "61Ni", "quadrupole_coupling_size_MHz": 22.9, "highest_NQR_line_MHz": 11.5}, "Zn1": {"Vzz_1e21_V_per_m2": 3.83, "asymmetry": 0.55, "isotope": "67Zn", "quadrupole_coupling_size_MHz": 11.3, "highest_NQR_line_MHz": 3.22}, "Zn2": {"Vzz_1e21_V_per_m2": 3.96, "asymmetry": 0.72, "isotope": "67Zn", "quadrupole_coupling_size_MHz": 11.7, "highest_NQR_line_MHz": 3.24}, "Zn3": {"Vzz_1e21_V_per_m2": 3.68, "asymmetry": 0.24, "isotope": "67Zn", "quadrupole_coupling_size_MHz": 10.8, "highest_NQR_line_MHz": 3.22}}}, "ground_state": {"method": "r²SCAN", "program": "our DFT code", "energy_above_hull_meV_per_atom": 74, "magnetic_order": "none"}, "notes_on_the_results": {"notes": ["At Ni, Zn1, Zn2 and Zn3, a coarser mesh of k-points may change the gradient by up to a quarter, or by 0.04 × 10²¹ V/m² where it is small.", "Where the asymmetry is near 1, Vzz's sign and axis say little."]}, "run_times": {"this_property": ["Our DFT code, r²SCAN single point with electric field gradients, 2 runs (16 atoms): 25 s (270 k-points) and 49 s (600 k-points) on 16 vCPUs (Intel Xeon)."]}}